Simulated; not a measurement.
{"title": "Later ligand exchange, on hydroxylated anatase TiO₂(001), with 4.7 terminal OH per nm²: first Ti(C₅Me₅)(OMe)₃ binds at O–H and loses OMe as MeOH; and in this step the grafted group loses OMe as MeOH to another O–H", "sort": "later ligand exchange", "process": "Steps of this sort occur in a precursor's half-cycle of atomic layer deposition. These molecules and this surface are one of many combinations that were calculated for comparison, and need not be a working process.", "equation": "O–H* + O–Ti(C₅Me₅)(OMe)₂* → (O)₂Ti(C₅Me₅)(OMe)* + MeOH", "notation": "A star marks what is bound to the surface. The atoms before a grafted atom count the surface's hydrogens that its ligands have taken, and it may be bonded to more. C₅Me₅ is pentamethylcyclopentadienyl and OMe is methoxo.", "surface": "hydroxylated anatase TiO₂(001), with 4.7 terminal OH per nm², carrying the product of O–H* + Ti(C₅Me₅)(OMe)₃ → O–Ti(C₅Me₅)(OMe)₂* + MeOH. Its Ti atom is bonded to one O of the face's own", "molecules": ["Ti(C₅Me₅)(OMe)₃, trimethoxo(pentamethylcyclopentadienyl)titanium", "MeOH, methanol"], "series": [{"series": "on several surfaces: first Ti(C₅Me₅)(OMe)₃ binds at X–H and loses OMe as MeOH; and in this step the grafted group loses OMe as MeOH to another X–H", "what_changes": "the surface", "here": "hydroxylated anatase TiO₂(001), with 4.7 terminal OH per nm²"}, {"series": "on hydroxylated anatase TiO₂(001), with 4.7 terminal OH per nm²: first a precursor of Ti binds at O–H and loses OMe as MeOH; and in this step the grafted group loses OMe as MeOH to another O–H", "what_changes": "the rest of the precursor", "here": "Ti(C₅Me₅)(OMe)₃"}, {"series": "on hydroxylated anatase TiO₂(001), with 4.7 terminal OH per nm²: Ti(C₅Me₅)(OMe)₃ loses one OMe after another, the first as it arrives from the gas", "what_changes": "the number of ligands already lost", "here": 1}], "method": {"slab": "The slab was cut from the bulk crystal, with 4 trilayers, of which the lowest 2 are held. Split water has opened every third row of its Ti–O–Ti bridges, at places that were sought with the learned potential PET-MAD and ranked in r²SCAN+rVV10. Its back has the same ending, which is held too. The cell has r²SCAN+rVV10's own lattice constants. The spacing of the opened rows is this cell's, and the slab leaves out the real clean face's reconstruction. One OH in six gives no hydrogen bond. For this record DFT relaxed all but the 63 held atoms of the slab's 161 (Ti₃₇C₁₂H₃₂O₈₀), in a periodic cell of 11.33 by 11.33 Å at 90° (1.28 nm²) that is 30 Å high.", "dft": "Plane-wave PAW DFT in our DFT code, with a cutoff of 540 eV (around which the plane waves fade out), a 2×2 mesh of k-points shifted from Γ by 0.5 and 0.5 of a step, Gaussian smearing of 0.01 eV and a dipole correction. Each gas is one molecule in a box, at the same cutoff. Structures were converged on r²SCAN+rVV10's own forces, to 0.03 eV/Å unless a doubt says otherwise, by our optimiser, in which a learned potential only chooses the next point. Each energy is then a single point with a search for lower electronic states, magnetic ones included. The values in HSE06-D3(BJ), rev-vdW-DF2, RPBE and ωB97M-V are such single points on r²SCAN+rVV10's structures, and not those methods' own minima or saddles. RPBE has no dispersion term, so can put a state that dispersion binds, as it does a large adsorbed molecule, far too high.", "search": "Paths were searched with the potential PET-MAD (PET-MAD-S 1.6, learned from r²SCAN without spin), with D3(BJ) added. From 20 choices of reacting atoms it relaxed 288 poses with the bonds half made, tried to climb from 39 of them to saddles, and drove the bonds from 20 other starts, and found 29 paths, repeats included. The choices were of these sorts: at an OH bonded to one Ti, with that group's own hydrogen; at an OH bonded to one Ti, with the proton of a neighbour, an OH bonded to one Ti; at an O atom bonded to three Ti, with the proton of a neighbour, an OH bonded to one Ti; at an O atom bonded to two Ti, with the proton of a neighbour, an OH bonded to one Ti. A second learned potential made 187 further searches for saddles. The path that is given began as the second potential's proposal. 9 of the lowest paths were then tried in DFT. The record gives one that runs downhill from the gas if there is one, and otherwise the lowest, preferring those without side reactions. Each saddle has a negative curvature in DFT, and was followed down on both sides. A lower path, or another reaction altogether, may exist.", "zero_point_terms": "They are harmonic, from the vibrations of 9 atoms at and around the reacting bonds, with all the others held. Each is for r²SCAN+rVV10's own states, and needn't suit a method whose value is between others.", "warnings": "The optimiser's points go through the program's interface for dynamics, which can warn of a trajectory's energy whenever the search jumps to an unrelated structure. A real change of electronic state at a given structure shows against its single point, and is then listed as a doubt."}, "known_errors": ["This sort of step missed our check against measurements. Against 4 measured apparent activation energies, of silanes with silica's OH and of water with Al–CH₃, with zero-point terms added, r²SCAN+rVV10 was off by 0.27 eV on average (31% of their mean size), and too low in 2. On the same structures the error was 0.26 eV (30%) in HSE06-D3(BJ), 0.28 eV (33%) in rev-vdW-DF2, 0.48 eV (56%) in RPBE. Of 5 differences over 0.3 eV between those cases, r²SCAN+rVV10 had the right sign in 3, and was off by 0.45 eV (55%) on average. One reference was measured in supercritical CO₂, and one is our slope through two measured rates. No barrier of a metal precursor, or on a nitride, was checked. As a rough test of energies, one molecule's ligand exchanges in r²SCAN+rVV10 released this share of a whole cycle's measured heat, which includes the film's condensation: 72% for Al₂O₃.", "In 97 random steps of this kind, searched with one potential, a second search with twice the tries found a path more than 0.1 eV lower, or one with no barrier, in 16, where barriers averaged 0.9 eV. Three slower ones hadn't ended, and neither search can find a mechanism that wasn't among its routes.", "On our structures, mostly of non-metals, VASP's single points repeated 133 of r²SCAN+rVV10's barriers to 0.008 eV on average (1% of their mean size), and 159 reaction energies to 0.012 eV (1%). A finer k-mesh moved such values by under 0.01 eV on average (under 1%), and by 0.17 eV at most.", "Energies are electronic ones, extrapolated to no smearing, with no zero-point, thermal or entropy terms and no spin–orbit coupling. They hold for this slab and coverage, and the slab's size wasn't varied for this case."], "doubts": ["Some of these results are doubtful; see the notes after them."], "reacting_bonds": {"site_and_mechanism": "at an OH bonded to one Ti, with that group's own hydrogen", "bonds_to_form": ["H124–O153", "Ti126–O118"], "bonds_to_break": ["O118–H124"], "bonds_free_to_break_or_stay": ["Ti126–O153"]}, "outcome": "One saddle was found on the path. The path's largest rise is from the surface before the step to the products apart.", "values": [{"quantity": "barrier", "definition": "The energy of the saddle less that of the surface before the step. The path itself starts 0.11 eV above the latter, and no barrier between those two was calculated.", "eV": {"r²SCAN+rVV10": 0.45, "HSE06-D3(BJ)": 0.46, "rev-vdW-DF2": 0.43, "RPBE": 0.53, "ωB97M-V": 0.46}, "agreement": "The slab's 4 methods with dispersion span 0.03 eV, or 7% of r²SCAN+rVV10's value.", "zero_point_term_to_add_eV": {"r²SCAN+rVV10": 0.0}}, {"quantity": "reverse barrier", "definition": "The energy of the saddle less that of the path's end.", "eV": {"r²SCAN+rVV10": 0.35, "HSE06-D3(BJ)": 0.33, "rev-vdW-DF2": 0.32, "RPBE": 0.08, "ωB97M-V": 0.31}, "agreement": "The slab's 4 methods with dispersion span 0.04 eV, or 11% of r²SCAN+rVV10's value.", "zero_point_term_to_add_eV": {"r²SCAN+rVV10": -0.04}}, {"quantity": "largest rise", "definition": "Each method's own largest rise from one state to a later one, between the reactants and the products, among the states that it calculated. In r²SCAN+rVV10 it's from the surface before the step to the products apart.", "eV": {"r²SCAN+rVV10": 0.59, "HSE06-D3(BJ)": 0.48, "rev-vdW-DF2": 0.55, "RPBE": 0.53, "ωB97M-V": 0.6}, "agreement": "The slab's 4 methods with dispersion span 0.12 eV, or 20% of r²SCAN+rVV10's value.", "zero_point_term_to_add_eV": {"r²SCAN+rVV10": -0.03}}, {"quantity": "reaction energy", "definition": "The energy of the products apart less that of the surface before the step. It's negative where the step releases energy. The surface after was relaxed from this path's end, and may not be in its lowest form.", "eV": {"r²SCAN+rVV10": 0.59, "HSE06-D3(BJ)": 0.48, "rev-vdW-DF2": 0.55, "RPBE": 0.06, "ωB97M-V": 0.6}, "agreement": "The slab's 4 methods with dispersion agree on the sign, and span 0.12 eV, or 20% of r²SCAN+rVV10's value. RPBE, without dispersion, has the same sign as r²SCAN+rVV10.", "zero_point_term_to_add_eV": {"r²SCAN+rVV10": -0.03}}, {"quantity": "reaction energy to the lowest product found", "definition": "The same equation's energy, to the lowest product of a separate search over sites and conformers, which a learned potential proposed and DFT relaxed. No path to that product was calculated. This case's series take this value. Its route or site, before it relaxed: at an OH bonded to one Ti, with that group's own hydrogen. In it O116 is bonded to Ti105 and Ti126; Ti126 is bonded to O158, O116, O119, C128, C135, C133, C129 and C131.", "eV": {"r²SCAN+rVV10": 0.41, "HSE06-D3(BJ)": 0.33, "rev-vdW-DF2": 0.34, "RPBE": -0.06, "ωB97M-V": 0.36}, "agreement": "The slab's 4 methods with dispersion agree on the sign, and span 0.08 eV, or 20% of r²SCAN+rVV10's value. RPBE, without dispersion, has the opposite sign to r²SCAN+rVV10."}, {"quantity": "reaction energy before anything leaves", "definition": "The energy of the path's end less that of the surface before the step.", "eV": {"r²SCAN+rVV10": 0.09, "HSE06-D3(BJ)": 0.13, "rev-vdW-DF2": 0.11, "RPBE": 0.45, "ωB97M-V": 0.15}, "agreement": "The slab's 4 methods with dispersion agree on the sign, and span 0.06 eV. RPBE, without dispersion, has the same sign as r²SCAN+rVV10.", "zero_point_term_to_add_eV": {"r²SCAN+rVV10": 0.04}}, {"quantity": "desorption energy of what leaves", "definition": "The energy of the products apart less that of the path's end. It includes the surface's relaxation afterwards, and no barrier to it was searched for.", "eV": {"r²SCAN+rVV10": 0.49, "HSE06-D3(BJ)": 0.35, "rev-vdW-DF2": 0.44, "RPBE": -0.39, "ωB97M-V": 0.45}, "agreement": "The slab's 4 methods with dispersion agree on the sign, and span 0.14 eV, or 29% of r²SCAN+rVV10's value. RPBE, without dispersion, has the opposite sign to r²SCAN+rVV10.", "zero_point_term_to_add_eV": {"r²SCAN+rVV10": -0.07}}], "notes": ["No rate is given, since the barrier or the vibrations that were calculated don't support one."], "states": {"about": "All of these are r²SCAN+rVV10's, unless a key names another method. An atom's number is its place in the cell, and a bonded neighbour is any atom within about 1.3 times the sum of the covalent radii, which at a saddle can be a mere contact. Energies count from the surface before the step, with any arriving gas far away. An imaginary wavenumber is from DFT's curvature along a direction that the optimiser's model gave, so its size is a lower limit. Stiff vibrations are the harmonic ones above 1300 cm⁻¹, of the atoms around the reacting bonds alone. A slab's gap and edges are those of the whole thin slab at its k-points, surface states and underside included, so they aren't the material's own. Those points omit Γ, so they can overstate even the slab's gap, and serve only to compare states. Where a molecule has no bound empty level, its LUMO is a state of its box. The dipole is the whole cell's, and is positive where its positive end is on top.", "in_order": [{"state": "the surface before the step", "is": "a minimum", "energy_eV": 0.0, "lengths_Å": {"H124–O153": 2.89, "Ti126–O118": 3.58, "O118–H124": 0.99, "Ti126–O153": 1.85}, "stiff_vibrations_per_cm": [1464, 1484, 1490, 2990, 3044, 3063, 3162], "bonded_neighbours_Å": {"O118": "H124 0.99, Ti104 1.76", "H124": "O118 0.99", "Ti126": "O158 1.79, O153 1.85, O119 1.92, C133 2.36, C129 2.37, C135 2.38, C128 2.38, C131 2.38", "O153": "C152 1.41, Ti126 1.85"}, "bader_charges_e": {"O118": -1.16, "H124": 0.65, "Ti126": 2.12, "O153": -1.15}, "gap_eV": {"r²SCAN+rVV10": 1.39, "HSE06-D3(BJ)": 2.26}, "band_edges_from_the_vacuum_eV": {"r²SCAN+rVV10": {"highest_filled": -5.25, "lowest_empty": -3.85}, "HSE06-D3(BJ)": {"highest_filled": -5.75, "lowest_empty": -3.49}}, "dipole_e_Å": 0.75}, {"state": "the path's start", "is": "a minimum", "energy_eV": 0.11, "lengths_Å": {"H124–O153": 1.64, "Ti126–O118": 3.12, "O118–H124": 1.0, "Ti126–O153": 1.86}}, {"state": "the saddle", "is": "a saddle", "energy_eV": 0.45, "lengths_Å": {"H124–O153": 1.03, "Ti126–O118": 2.42, "O118–H124": 1.47, "Ti126–O153": 2.05}, "angles_deg": {"O118–H124–O153": 143, "Ti126–O153–H124": 87, "H124–O118–Ti126": 65, "O153–Ti126–O118": 64}, "imaginary_wavenumber_per_cm": 40, "stiff_vibrations_per_cm": [1442, 1484, 1489, 1506, 2557, 3021, 3102, 3147], "bonded_neighbours_Å": {"O118": "Ti104 1.70, Ti126 2.42", "H124": "O153 1.03", "Ti126": "O158 1.83, O119 1.83, O153 2.05, O118 2.42, C128 2.37, C129 2.38, C135 2.39, C131 2.41, C133 2.42", "O153": "H124 1.03, C152 1.43, Ti126 2.05"}, "bader_charges_e": {"O118": -1.09, "H124": 0.65, "Ti126": 2.12, "O153": -1.19}, "gap_eV": {"r²SCAN+rVV10": 1.97, "HSE06-D3(BJ)": 2.85}, "dipole_e_Å": 1.2}, {"state": "the path's end", "is": "a minimum", "energy_eV": 0.09, "lengths_Å": {"H124–O153": 1.01, "Ti126–O118": 2.0, "O118–H124": 2.63, "Ti126–O153": 2.17}, "stiff_vibrations_per_cm": [1468, 1477, 1496, 1543, 2848, 3024, 3109, 3144], "bonded_neighbours_Å": {"O118": "Ti104 1.70, Ti126 2.00", "H124": "O153 1.01", "Ti126": "O158 1.87, O119 1.89, O118 2.00, O153 2.17, C128 2.44, C131 2.44, C133 2.44, C135 2.46, C129 2.48", "O153": "H124 1.01, C152 1.44, Ti126 2.17"}, "bader_charges_e": {"O118": -1.06, "H124": 0.65, "Ti126": 2.14, "O153": -1.2}, "gap_eV": {"r²SCAN+rVV10": 1.53, "HSE06-D3(BJ)": 2.37}, "dipole_e_Å": 0.94}, {"state": "the surface after the step", "is": "a minimum", "lengths_Å": {"Ti126–O118": 1.84}, "bonded_neighbours_Å": {"O118": "Ti104 1.79, Ti126 1.84", "Ti126": "O119 1.83, O118 1.84, O158 1.89, C133 2.37, C128 2.38, C135 2.39, C131 2.39, C129 2.42"}, "bader_charges_e": {"O118": -1.1, "Ti126": 2.13}, "gap_eV": {"r²SCAN+rVV10": 1.64, "HSE06-D3(BJ)": 2.5}, "band_edges_from_the_vacuum_eV": {"r²SCAN+rVV10": {"highest_filled": -5.48, "lowest_empty": -3.84}, "HSE06-D3(BJ)": {"highest_filled": -5.97, "lowest_empty": -3.47}}, "dipole_e_Å": 0.76}, {"state": "the leaving gas", "is": "a molecule of CH₄O", "lengths_Å": {"H124–O153": 0.96}, "stiff_vibrations_per_cm": [1376, 1475, 1495, 1508, 2989, 3037, 3113, 3832], "bonded_neighbours_Å": {"H124": "O153 0.96", "O153": "H124 0.96, C152 1.42"}, "bader_charges_e": {"H124": 0.56, "O153": -1.11}, "homo_lumo_gap_eV": {"r²SCAN+rVV10": 6.43, "HSE06-D3(BJ)": 7.07}}]}, "structures": {"about": "Positions in Å of the reacting groups and the atoms that hold them, with the vacuum along +z. The slab is periodic in its plane, so two bonded atoms may be printed a cell apart. The minima and saddles are r²SCAN+rVV10's.", "the path's start": "Ti104 7.54 1.36 15.44; O118 7.72 2.61 16.67; H124 7.12 2.87 17.42; Ti126 7.77 4.71 18.99; C152 6.13 2.16 19.50; O153 6.49 3.36 18.86; H154 5.73 2.35 20.49; H155 7.01 1.50 19.60; H156 5.37 1.65 18.90", "the saddle": "Ti104 7.53 1.37 15.48; O118 7.45 2.56 16.70; H124 6.35 2.53 17.67; Ti126 7.75 4.02 18.60; C152 5.78 1.60 19.34; O153 6.10 2.80 18.63; H154 5.66 1.83 20.39; H155 6.57 0.86 19.20; H156 4.84 1.22 18.93", "the path's end": "Ti104 7.53 1.38 15.49; O118 7.41 2.56 16.71; H124 5.14 2.43 18.02; Ti126 7.51 3.66 18.37; C152 6.09 0.87 18.74; O153 5.86 2.29 18.71; H154 5.53 0.44 19.58; H155 7.15 0.67 18.86; H156 5.76 0.41 17.81"}, "notes_on_the_results": {"doubts": ["Another proposed path, which might be lower, came to nothing in DFT. It reacted in another way first."]}, "run_times": ["search for the lowest product with the learned potential PET-MAD and D3(BJ), 2 runs (161 to 167 atoms): 1,021 to 1,322 s each on 16 vCPUs (AMD EPYC).", "first guesses at the step's saddles with the learned potential PET-MAD and D3(BJ), 2 runs (161 to 167 atoms): 1,075 to 1,375 s each on 16 vCPUs (AMD EPYC).", "relaxations with a learned potential, and not DFT, 2 runs (155 to 161 atoms): 23 to 72 s each on one shared H100.", "checks of the proposed structures with the learned potential PET-MAD and D3(BJ), 3 runs (161 to 167 atoms): 102 to 378 s each on 8 vCPUs (AMD EPYC, Intel Xeon).", "r²SCAN+rVV10 relaxation in our DFT code, with the learned potential PET-MAD choosing the steps, 11 runs (126 to 161 atoms): 88 to 332 s each on 16 vCPUs (AMD EPYC, Intel Xeon).", "r²SCAN+rVV10 single point in our DFT code, with a search for lower electronic states, 14 runs (126 to 161 atoms): 220 to 1,433 s each on 16 vCPUs (AMD EPYC, AMD EPYC 9755, Intel Xeon, Intel Xeon 6975P-C, Intel Xeon Platinum 8488C).", "r²SCAN+rVV10 relaxation of a molecule in our DFT code, with the learned potential PET-MAD choosing the steps (41 atoms): 80 s on 16 vCPUs (AMD EPYC).", "r²SCAN+rVV10 single point of a molecule in our DFT code, with a search for lower electronic states (41 atoms): 63 s on 16 vCPUs (AMD EPYC).", "search for the step's paths with the learned potential PET-MAD and D3(BJ) (161 atoms): 8,822 s on 16 vCPUs (Intel Xeon).", "searches for saddles and their ends with a learned potential, and not DFT, 3 runs (161 atoms): 37 to 316 s each on one shared H100.", "turning groups about their bonds, with no energies: 3 s on 4 vCPUs (AMD EPYC).", "r²SCAN+rVV10 search for saddles and their ends in our DFT code, with the learned potential PET-MAD choosing the steps (161 atoms): 26,822 s on 16 vCPUs (AMD EPYC).", "r²SCAN+rVV10 relaxation of a molecule in our DFT code, with the learned potential PET-MAD choosing the steps, 2 runs (6 atoms): 27 to 46 s each on 8 vCPUs (AMD EPYC, Intel Xeon).", "r²SCAN+rVV10 single point of a molecule in our DFT code, with a search for lower electronic states, 2 runs (6 atoms): 22 to 23 s each on 8 vCPUs (AMD EPYC).", "rev-vdW-DF2 single point in our DFT code, with a search for lower electronic states, 2 runs (155 to 161 atoms): 128 to 167 s each on 16 vCPUs (AMD EPYC).", "RPBE single point in our DFT code, with a search for lower electronic states, 2 runs (155 to 161 atoms): 141 to 644 s each on 16 vCPUs (AMD EPYC, Intel Xeon).", "HSE06-D3(BJ) single point in our DFT code, with a search for lower electronic states, 2 runs (155 to 161 atoms): 38 to 40 s each on one H100.", "ωB97M-V single point in our DFT code, with a search for lower electronic states, 2 runs (155 to 161 atoms): 124 to 128 s each on one H100.", "rev-vdW-DF2 single point of a molecule in our DFT code, with a search for lower electronic states (6 atoms): 23 s on 8 vCPUs (Intel Xeon).", "RPBE single point of a molecule in our DFT code, with a search for lower electronic states (6 atoms): 14 s on 8 vCPUs (Intel Xeon).", "HSE06-D3(BJ) single point of a molecule in our DFT code, with a search for lower electronic states (6 atoms): 24 s on 8 vCPUs (Intel Xeon).", "ωB97M-V single point of a molecule in our DFT code, with a search for lower electronic states (6 atoms): 50 s on 8 vCPUs (AMD EPYC).", "a run of our DFT code that needed more memory, 2 runs (161 atoms): 1,436 to 1,546 s each on 16 vCPUs (AMD EPYC, Intel Xeon).", "rev-vdW-DF2 single points on 3 structures in our DFT code, with a search for lower electronic states (161 atoms): 453 s on 16 vCPUs (AMD EPYC).", "RPBE single points on 3 structures in our DFT code, with a search for lower electronic states (161 atoms): 1,364 s on 16 vCPUs (Intel Xeon).", "HSE06-D3(BJ) single points on 3 structures in our DFT code, with a search for lower electronic states (161 atoms): 127 s on one H100.", "ωB97M-V single points on 3 structures in our DFT code, with a search for lower electronic states (161 atoms): 366 s on one H100.", "r²SCAN+rVV10 force constants by finite differences in our DFT code, 4 runs (155 to 161 atoms): 865 to 4,196 s each on 16 vCPUs (AMD EPYC, Intel Xeon).", "r²SCAN+rVV10 force constants by finite differences in our DFT code (6 atoms): 142 s on 8 vCPUs (Intel Xeon)."]}